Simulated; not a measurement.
{"formula": "BaGa2Ge2O8", "space_group": "C2/c", "property": "dielectric response", "method": {"name": "r²SCAN perturbation theory, at 0 K", "program": "dft", "known_error": "In our tests against measurements, in r²SCAN, electronic permittivities of main-group and closed-shell compounds were typically 4% too high (65 crystals), and static ones under 20 were 4% off (85, mostly measured at room temperature)."}, "notes": ["The indices and the reflectance, at normal incidence, hold well below the gap and above the vibrations, and the polarisability is by Clausius and Mossotti's relation. A single permittivity is a mean over directions, and the single index and the reflectance follow from the mean electronic permittivity. The principal indices are listed lowest first, and the birefringence is their spread.", "Tensors have x along a and y in the plane of a and b, and a Born tensor is that of the atom at its site's listed position, with a row for each direction of the field. An element's sites are numbered in the structure's order.", "The listed frequencies are harmonic, at Γ and transverse, with each degenerate set given once. Stability away from Γ wasn't calculated.", "The remaining notes are on the crystal's structure and ground state.", "A real form can lie above another if it is made at high pressure or temperature. DFT can also misrank two forms, as r²SCAN puts rutile above anatase, and hcp Co above bcc.", "The gap in r²SCAN is typically 20 to 30% too narrow, by our tests."], "structure": {"cell": {"a": 13.833, "b": 13.563, "c": 8.93, "beta": 101.08}, "sites": [["Ba", "8f", 0.1839, 0.2497, 0.2089], ["Ga", "8f", 0.0762, 0.1275, 0.5257], ["Ga", "8f", 0.134, 0.4319, 0.8858], ["Ge", "8f", 0.0769, 0.3651, 0.5183], ["Ge", "8f", 0.1419, 0.0706, 0.8964], ["O", "8f", 0.0501, 0.3714, 0.9937], ["O", "8f", 0.0572, 0.1218, 0.9974], ["O", "8f", 0.1043, 0.2486, 0.4527], ["O", "8f", 0.1203, 0.4357, 0.381], ["O", "8f", 0.1305, 0.0565, 0.3876], ["O", "8f", 0.1455, 0.3784, 0.7024], ["O", "8f", 0.146, 0.1237, 0.7202], ["O", "8f", 0.2487, 0.3792, 0.9973]], "relaxed_in": "r²SCAN", "starting_structure": "a measured one from the Crystallography Open Database"}, "values": {"static_permittivity": 8.23, "electronic_permittivity": 2.89, "ionic_permittivity": 5.34, "refractive_index": 1.7, "principal_refractive_indices": [1.691, 1.7, 1.712], "birefringence": 0.02, "reflectance_below_the_gap": 0.067, "electronic_polarisability_Å3_per_formula_unit": 19.0, "static_permittivity_tensor": [[9.12, 0, 1.47], [0, 8.19, 0], [1.47, 0, 7.39]], "electronic_permittivity_tensor": [[2.89, 0, -0.03], [0, 2.89, 0], [-0.03, 0, 2.9]], "born_charges_e": [{"site": "Ba", "mean": 2.71, "tensor": [[2.67, -0.03, -0.16], [-0.02, 2.68, 0.03], [-0.19, 0.01, 2.79]]}, {"site": "Ga1", "mean": 2.82, "tensor": [[2.78, -0.05, -0.03], [-0.03, 2.91, 0.08], [0.02, 0.1, 2.78]]}, {"site": "Ga2", "mean": 2.79, "tensor": [[2.86, -0.22, 0.01], [-0.11, 2.71, 0.02], [-0.07, 0.33, 2.8]]}, {"site": "Ge1", "mean": 3.18, "tensor": [[3.11, 0.02, -0.07], [-0.02, 3.25, -0.07], [0.04, -0.06, 3.18]]}, {"site": "Ge2", "mean": 3.12, "tensor": [[3.22, 0.29, 0.01], [0.15, 3.02, 0.03], [-0.03, -0.35, 3.12]]}, {"site": "O1", "mean": -1.8, "tensor": [[-2.6, -0.2, 0.17], [-0.29, -1.44, 0.27], [0.05, 0.19, -1.36]]}, {"site": "O2", "mean": -1.8, "tensor": [[-2.57, 0.22, 0.21], [0.27, -1.46, -0.27], [0.06, -0.2, -1.37]]}, {"site": "O3", "mean": -1.96, "tensor": [[-1.46, 0.05, 0.39], [0.07, -2.71, -0.04], [0.38, -0.02, -1.71]]}, {"site": "O4", "mean": -1.75, "tensor": [[-1.36, -0.29, 0.31], [-0.34, -2.35, 0.4], [0.33, 0.38, -1.54]]}, {"site": "O5", "mean": -1.72, "tensor": [[-1.36, 0.31, 0.27], [0.34, -2.39, -0.3], [0.28, -0.33, -1.42]]}, {"site": "O6", "mean": -1.83, "tensor": [[-1.43, 0.18, -0.25], [0.16, -1.35, -0.34], [-0.2, -0.34, -2.71]]}, {"site": "O7", "mean": -1.82, "tensor": [[-1.42, -0.22, -0.21], [-0.22, -1.36, 0.33], [-0.12, 0.39, -2.68]]}, {"site": "O8", "mean": -1.95, "tensor": [[-2.46, -0.07, -0.66], [-0.05, -1.51, -0.05], [-0.56, -0.05, -1.89]]}], "infrared_active_frequencies_cm-1": [38, 55, 60, 62, 70, 84, 86, 91, 97, 97, 112, 123, 128, 131, 132, 132, 143, 150, 153, 168, 179, 186, 187, 190, 191, 207, 221, 231, 238, 241, 245, 251, 258, 264, 267, 274, 280, 288, 293, 302, 314, 318, 327, 410, 420, 424, 425, 440, 445, 447, 459, 477, 492, 501, 506, 528, 533, 559, 566, 771, 772, 776, 785, 819, 829, 830, 836, 867, 883, 883, 891, 904, 906, 910, 922], "permittivity_that_each_adds": [0.04, 0.05, 1.18, 0.04, 0.0, 0.01, 0.01, 0.53, 0.02, 0.01, 0.4, 0.09, 0.0, 0.0, 0.02, 0.0, 0.03, 0.0, 0.0, 0.04, 0.04, 0.12, 0.08, 0.29, 0.03, 0.32, 0.08, 0.05, 0.0, 0.07, 0.1, 0.1, 0.07, 0.02, 0.01, 0.04, 0.08, 0.0, 0.0, 0.04, 0.01, 0.05, 0.0, 0.0, 0.12, 0.03, 0.01, 0.13, 0.04, 0.07, 0.13, 0.0, 0.01, 0.02, 0.03, 0.01, 0.03, 0.07, 0.0, 0.19, 0.18, 0.01, 0.0, 0.08, 0.0, 0.0, 0.0, 0.0, 0.04, 0.0, 0.0, 0.01, 0.0, 0.01, 0.0], "other_optical_frequencies_cm-1": [44, 52, 63, 65, 71, 75, 79, 81, 88, 91, 93, 97, 102, 103, 106, 111, 123, 126, 130, 134, 137, 137, 157, 167, 175, 184, 188, 200, 206, 216, 223, 236, 238, 253, 256, 259, 262, 268, 271, 287, 296, 308, 310, 320, 335, 340, 420, 425, 431, 443, 445, 446, 467, 473, 475, 484, 502, 509, 535, 541, 558, 580, 768, 770, 774, 796, 813, 815, 828, 829, 836, 879, 890, 894, 897, 903, 904, 917], "highest_polar_longitudinal_frequency_cm-1": 931}, "measured": ["Measured on BaGa2Ge2O8 (phase not stated): static permittivity 7 (ceramic, microwave frequency).", "Measured on BaGa2Ge2O8 (P21/a, P21/c): static permittivity 7 (ceramic, at ~13 GHz, 98% dense)."], "ground_state": {"method": "r²SCAN", "program": "dft", "energy_above_hull_meV_per_atom": 16, "magnetic_order": "none"}, "notes_on_the_results": {"notes": ["Of the 5.34 that the ions add to the mean permittivity, 1.18 comes from the vibration at 60 cm⁻¹ (kinetic energy 56% Ba, 23% O and 11% Ge) and 0.53 from that at 91 cm⁻¹ (64% Ba, 16% O and 10% Ge). The polar vibrations' mean frequency, weighted by what each adds and taken over inverse squares, is 103 cm⁻¹. That leaves out those under 60 cm⁻¹, which together add only 0.09.", "The lowest optical vibration's kinetic energy is 47% Ba, 21% O, 17% Ge and 15% Ga, and the highest one's 93% O.", "The structure's symmetry forbids piezoelectricity.", "The remaining notes are on the crystal's structure and ground state.", "The crystal lies 16 meV per atom above another structure of this formula, a measured one (COD 2106905) in space group P2_1/c."]}, "run_times": {"this_property": ["r²SCAN DFPT Γ-point phonons, permittivity and Born charges with their ground state (52 atoms, 12 k-points, further k-points of its own for the field's response): 4.9 min on 16 vCPUs (Intel Xeon)."]}}